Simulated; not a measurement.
{"formula": "Y4RhIn", "space_group": "F-43m", "property": "electric field gradients and quadrupole couplings", "method": {"name": "r²SCAN", "program": "dft", "known_error": "In our tests on 74 crystals, 83 quadrupole couplings of various elements lay typically 10% from the measured ones, and within 25% four times in five, though small ones can be far off."}, "notes": ["The gradients are for atoms at rest. Vzz is the tensor's principal value of largest size. A coupling is the size of eQVzz/h, for the isotope's tabulated quadrupole moment Q (Stone, IAEA, INDC(NDS)-0833, 2021). A site's number counts its element's sites in the structure's order.", "Spin–orbit coupling is left out, which can move the gradients at and beside In. In our tests it moved some heavy elements' by next to nothing, and Bi's in Bi₂Se₃ by over half."], "caution": "Some of these results are doubtful; see the notes after them.", "values": {"sites": {"Y1": {"Vzz_1e21_V_per_m2": -0.67, "asymmetry": 0.0}, "Y2": {"Vzz_1e21_V_per_m2": 2.07, "asymmetry": 0.28}, "Y3": {"Vzz_1e21_V_per_m2": -4.6, "asymmetry": 0.21}, "Rh": {"Vzz_1e21_V_per_m2": 10.6, "asymmetry": 0.0}, "In": {"Vzz_1e21_V_per_m2": 11.0, "asymmetry": 0.0, "Vzz_axis": "along ⟨111⟩", "isotope": "115In", "quadrupole_coupling_size_MHz": 205, "highest_NQR_line_MHz": 34.2}}}, "structure": {"cell": {"a": 13.68}, "sites": [["Y", "16e", 0.0992, 0.0992, 0.0992], ["Y", "24f", 0.3113, 0, 0], ["Y", "24g", 0.56, 0.25, 0.25], ["Rh", "16e", 0.8919, 0.8919, 0.8919], ["In", "16e", 0.3329, 0.3329, 0.3329]], "relaxed_in": "r²SCAN", "starting_structure": "a calculated one from the Alexandria database"}, "ground_state": {"method": "r²SCAN", "program": "dft", "energy_above_hull_meV_per_atom": 0, "magnetic_order": "none"}, "notes_on_the_results": {"notes": ["Among the atoms of In, Vzz lies along 4 different directions.", "By Löwdin's projections, In's p orbital along the axis of Vzz holds 0.73 electrons, and the two across it 0.92 each on average. These counts move charge from anions to cations, so they compare only between sites with like neighbours, and to about 0.03 electron. In our tests an imbalance of under 0.2 electron followed the gradient poorly.", "At Y1, Y2, Y3 and Rh, a coarser mesh of k-points may change the gradient by up to a quarter, or by 0.04 × 10²¹ V/m² where it is small."]}, "run_times": {"this_property": ["r²SCAN single point with electric field gradients (24 atoms, 7×7×7 k-mesh): 25 s on 16 vCPUs (Intel Xeon).", "r²SCAN single point with electric field gradients (24 atoms, 5×5×5 k-mesh): 25 s on 4 vCPUs (AMD EPYC).", "r²SCAN single point (24 atoms, 5×5×5 k-mesh): 38 s on 4 vCPUs (AMD EPYC).", "Together these used 11 vCPU-minutes."]}}